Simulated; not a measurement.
{"formula": "V4AlC3", "space_group": "P6_3/mmc", "property": "Bader charges", "method": {"name": "r²SCAN, with Bader's analysis of the density", "program": "our DFT code", "known_error": "In our tests on over 100 crystals, our DFT code's and VASP's mean charges of an element differed by 0.01 e in the median, and by about 0.3 e at most, in perchlorates, where our DFT code's match a calculation with all the electrons."}, "notes": ["Sites are numbered by element in the order of the structure's list, and are given only where an element's atoms differ by 0.05 e or more.", "A Bader charge is not an oxidation state: in a salt it's usually smaller, and in an alloy it also counts how the atoms share the space.", "Our own script averages the atoms' charges, and gives any maximum of the density on a bond between two like atoms of a non-metal or metalloid to those atoms.", "Electrons between the atoms, as in an electride, count as an atom's unless the density has a maximum there."], "structure": {"cell": {"a": 2.907, "c": 22.715}, "sites": [["V", "4e", 0, 0, 0.1545], ["V", "4f", "1/3", "2/3", 0.0543], ["Al", "2c", "1/3", "2/3", 0.25], ["C", "2a", 0, 0, 0], ["C", "4f", "1/3", "2/3", 0.6078]], "relaxed_in": "r²SCAN", "starting_structure": "a calculated one from the Materials Project"}, "values": {"mean_charges_e": {"V": 1.32, "Al": -0.26, "C": -1.67}, "charges_of_unlike_sites_e": {"V1": 1.04, "V2": 1.59, "C1": -1.59, "C2": -1.71}, "mean_basin_volumes_Å3": {"V": 8.8, "Al": 16.9, "C": 10.4}}, "ground_state": {"method": "r²SCAN", "program": "our DFT code", "energy_above_hull_meV_per_atom": 13, "magnetic_order": "none"}, "run_times": {"this_property": ["Our DFT code, r²SCAN single point with Bader charges (16 atoms, 867 k-points): 29 s on 4 vCPUs (AMD EPYC)."]}}